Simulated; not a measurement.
{"formula": "Al4GeO8", "space_group": "C2/m", "property": "refractive index and optical absorption", "method": {"name": "r²SCAN by independent particles, moved to HSE06's gap, without excitons, local fields, phonons or spin–orbit coupling", "program": "dft", "known_error": "In our tests on 54 crystals with direct gaps over 1.2 eV, it missed the refractive index measured below the gap by 3% on average, while Abbe numbers were about a quarter too high, and absorption near the edge was often only half the measured."}, "notes": ["The remaining notes are on the crystal's structure and ground state.", "The gap in r²SCAN is typically 20 to 30% too narrow, by our tests."], "values": {"refractive_index_at_long_wavelengths": 1.7, "electronic_permittivity": 2.88, "refractive_index_at_589_nm": 1.71, "refractive_index_at_589_nm_by_polarisation": {"nearly perpendicular to the bc plane": 1.7, "at 7° from c": 1.71, "along b": 1.73}, "birefringence_at_long_wavelengths": 0.032, "birefringence_at_589_nm": 0.032, "abbe_number": 74, "onset_of_direct_absorption_at_1_per_μm_eV": 6.6, "onset_above_band_gap_eV": 0.64, "onset_of_direct_absorption_at_10_per_μm_eV": 7.27, "direct_absorption_at_589_nm_per_μm": 0, "efficiency_of_an_ideal_solar_cell_0.5_μm_thick_by_direct_absorption_percent": 0.0}, "structure": {"cell": {"a": 11.729, "b": 2.911, "c": 9.144, "beta": 124.61}, "sites": [["Al", "4i", 0.2395, 0, 0.6357], ["Al", "4i", 0.4622, 0, 0.2855], ["Ge", "2a", 0, 0, 0], ["O", "4i", 0.1073, 0, 0.6901], ["O", "4i", 0.165, 0, 0.2206], ["O", "4i", 0.3558, 0, 0.5402], ["O", "4i", 0.4385, 0, 0.0771]], "relaxed_in": "r²SCAN", "starting_structure": "a calculated one, made by putting other elements into a structure from the Materials Project or the Crystallography Open Database and relaxing it with the learned potential PET-OMat"}, "ground_state": {"method": "r²SCAN", "program": "dft", "energy_above_hull_meV_per_atom": 15, "magnetic_order": "none"}, "notes_on_the_results": {"notes": ["Every transition is moved up by 1.15 eV, which makes the least direct gap 6.01 eV, as in HSE06. The band gap in HSE06 is 5.95 eV, and without phonons nothing is absorbed between the two.", "The transition across r²SCAN's least direct gap, at Γ, is forbidden or nearly so: its Kane energy 2|p|²/m is under 0.01 eV. The first transition at that point whose mean Kane energy is 1 eV or more lies 0.53 eV higher.", "Direct absorption that is under 1 per μm, but can still matter in a thick piece, begins at the least direct gap of 6.01 eV.", "Some polarisation reaches 1 per μm at 6.54 eV, and at 7.05 eV all of them do, a spread of 0.51 eV.", "The onsets share the error of HSE06's gap. In our tests on crystals other than halides to which it gave 4 to 6 eV, HSE06 missed 14 measured band gaps by 0.4 eV on average, nearly always too narrow, and 28 edges of absorption by as much, either way."]}, "run_times": {"this_property": ["HSE06 single point with band energies (13 atoms, 48 k-points, bands at 1 k-point): 18 s on 16 vCPUs (AMD EPYC).", "r²SCAN single point with independent-particle optics, 2 runs (13 atoms, 120 k-points): 5 s (1 k-point for the optics, 22 empty bands) and 61 s (32 empty bands) on 4 vCPUs (AMD EPYC).", "Together these used 9.2 vCPU-minutes."]}}